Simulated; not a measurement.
{"formula": "Rb5YbO4", "space_group": "Pmmn", "property": "band gap", "method": {"name": "HSE06, without phonons or spin–orbit coupling", "program": "dft", "known_error": "We have no test on such magnets, and in our tests on 44 magnetic insulators of 3d metals HSE06 missed the measured gap by 0.7 eV on average."}, "notes": ["Whether the gap is direct is judged in the zone of the magnetic cell, which is twice as large as the crystal's primitive cell and folds its bands.", "Spin–orbit coupling, which is left out, splits a partly filled f shell, and may change this gap markedly.", "The remaining notes are on the crystal's structure and ground state.", "r²SCAN binds trivalent Yb too weakly, by about 0.6 eV for each Yb atom beyond its usual error, and divalent YbCl₂ by 0.4, in our tests against measurement. It also puts Yb's filled 4f levels too high, which narrows the gap of a compound of divalent Yb or closes it.", "r²SCAN can choose the wrong magnetic order, or give one to a crystal that really has none."], "caution": "The crystal's structure or ground state is in some doubt; see the notes after the results.", "structure": {"origin_choice": 2, "cell": {"a": 8.411, "b": 8.937, "c": 6.559}, "sites": [["Rb", "2a", 0.25, 0.25, 0.1608], ["Rb", "8g", 0.0154, 0.5607, 0.2599], ["Yb", "2b", 0.25, 0.75, 0.7848], ["O", "4e", 0.25, 0.5488, 0.959], ["O", "4f", 0.5345, 0.25, 0.3819]], "relaxed_in": "r²SCAN", "starting_structure": "a guess, made by putting other elements into another crystal's structure, and relaxing or resizing it with learned potentials"}, "values": {"band_gap_eV": 3.02, "gap_type": "direct", "least_direct_gap_eV": 3.02, "band_gap_with_spin_orbit_eV": null}, "ground_state": {"method": "r²SCAN", "program": "dft", "energy_above_hull_meV_per_atom": 6, "band_gap_eV": 1.0, "band_gap_with_spin_orbit_eV": 0.74, "magnetic_order": "antiferromagnetic", "kind_of_order_is_decided_in_this_method": false}, "notes_on_the_results": {"notes": ["HSE06 with spin–orbit coupling isn't set up here for magnets. The change that the coupling makes in r²SCAN would leave a gap of 2.76 eV, but what it does to this partly filled shell there needn't hold in HSE06.", "The remaining notes are on the crystal's structure and ground state.", "The magnetic order is undecided, since the states that were compared may fill their orbitals differently.", "The ground state's band edges weren't searched for again with spin–orbit coupling, so its gap with that may be too wide."]}, "run_times": {"this_property": ["HSE06 single point with band energies (40 atoms, 8 k-points, bands at 4 k-points, spin-polarised): 66 min on 32 vCPUs (Intel Xeon)."]}}